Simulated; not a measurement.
{"formula": "NaPu2Cl8", "space_group": "P-1", "property": "relaxed structure and formation energy", "method": {"name": "r²SCAN+U (U = 1 eV on Pu)", "program": "dft", "known_error": "On 18 oxides and halides of Np and Pu in our tests, each left out of the fit of its elements' energies, it missed measured formation enthalpies by 0.04 eV per atom on average, but, partly against estimated enthalpies, it put some halides 0.05 to 0.27 too low."}, "notes": ["A learned potential took the relaxation's first steps, and DFT finished it. No distortion of lower symmetry was looked for, except any that an order of spins or orbitals brings, so the crystal may be unstable against one.", "The values with spin–orbit coupling rest on a further run, with no atom moved and the spins started along c. All the others leave it out.", "The hull is built from a list of measured and predicted phases of these elements, in the same method. Most of those were relaxed by a learned potential and then loosely by DFT, which in a few left the potential's cell as it was.", "The energies of the metals with a U, and of O₂, F₂ and Cl₂, each have a shift that is fitted to measured formation enthalpies.", "The density takes Pu's mass number as 244.", "A label such as Cl1 counts that element's sites, in the structure's order.", "The formation energy is relative to bcc Na, Pu's fitted energy and Cl₂'s fitted energy.", "Our list of phases has no other structure of this formula, so none was compared.", "The moments on plutonium are the spins alone, without the orbital moment, which opposes the spin and is usually as large or larger. The real moments on plutonium, and their order, may be quite different, or they may vanish.", "Plutonium has no stable isotope, so this crystal is radioactive.", "The formation energy isn't corrected for spin–orbit coupling.", "In our tests on NpO₂ and PuO₂, the gap in r²SCAN+U was 0.9 to 1.4 eV too narrow (against the measured gaps in McCleskey et al., J. Appl. Phys. 113, 013515, 2013).", "r²SCAN+U can choose the wrong magnetic order, or give one to a crystal that really has none."], "caution": "Some of these results are doubtful; see the notes after them.", "structure": {"cell": {"a": 6.69, "b": 7.001, "c": 7.163, "alpha": 77.23, "beta": 83.9, "gamma": 76.65}, "sites": [["Na", "1a", 0, 0, 0], ["Pu", "2i", 0.3097, 0.3147, 0.435], ["Cl", "2i", 0.0615, 0.6978, 0.3505], ["Cl", "2i", 0.1367, 0.2549, 0.1567], ["Cl", "2i", 0.3621, 0.9538, 0.7025], ["Cl", "2i", 0.4257, 0.4413, 0.7341]], "relaxed_in": "r²SCAN+U (U = 1 eV on Pu)", "before_relaxation": {"source": "a calculated one from the Alexandria database", "space_group": "C2/m", "cell": {"a": 10.93, "b": 8.52, "c": 7.249, "beta": 102.11}, "sites": [["Na", "2a", 0, 0, 0], ["Pu", "4i", 0.3127, 0, 0.5525], ["Cl", "4i", 0.1996, 0, 0.8289], ["Cl", "4i", 0.436, 0, 0.2689], ["Cl", "8j", 0.1372, 0.191, 0.327]]}}, "values": {"formation_energy_eV_per_atom": -2.18, "energy_above_hull_meV_per_atom": 25, "band_gap_eV": 0.09, "gap_is_direct": false, "least_direct_gap_eV": 0.12, "density_g_per_cm3": 4.15, "volume_Å3_per_atom": 28.89, "magnetic_order": "ferromagnetic", "kind_of_order_is_decided_in_this_method": false, "net_moment_μB_per_formula_unit": 9.0, "band_gap_with_spin_orbit_eV": 0.07, "dimensions_of_bonding": 3, "is_polar": false, "nearest_neighbours_Å": {"Pu–Cl": 2.56, "Na–Cl": 2.67}, "neighbours": {"Na": "6 Cl (2 at 2.67, 2 at 2.90 and 2 at 3.06 Å)", "Pu": "7 Cl at 2.56 to 2.79 Å", "Cl1": "2 Pu at 2.79 Å and 1 Na at 2.90 Å", "Cl2": "1 Pu at 2.56 Å and 1 Na at 2.67 Å", "Cl3": "2 Pu at 2.79 Å and 1 Na at 3.06 Å", "Cl4": "2 Pu at 2.74 and 2.75 Å (104° apart)"}, "lowest_mixture_of_other_formulas": [{"formula": "Na2PuCl6", "space_group": "P4_2/mnm", "share_of_atoms": 0.409, "formation_energy_eV_per_atom": -2.075, "structure_is_from": "OQMD"}, {"formula": "PuCl3", "space_group": "P6_3/m", "share_of_atoms": 0.364, "formation_energy_eV_per_atom": -2.461, "structure_is_from": "the Materials Project"}, {"formula": "PuCl4", "space_group": "I4_1/a", "share_of_atoms": 0.227, "formation_energy_eV_per_atom": -2.027, "structure_is_by_analogy": true}], "energy_above_that_mixture_meV_per_atom": 25}, "notes_on_the_results": {"notes": ["The crystal's relaxation moved far from the starting structure.", "The crystal's relaxation began in space group C2/m with 11 atoms in the primitive cell, and didn't keep that symmetry.", "Through its 6 Cl, Na shares edges with 2 Pu, and corners with 6 Pu. Through its 7 Cl, Pu shares edges with 1 Na and 3 Pu, and corners with 3 Na.", "The magnetic order is undecided, since the lowest states are too close to rank with confidence.", "Occupations of the f shells' natural orbitals, out of 1 for each spin, with U = 1 eV on Pu: Pu, majority 0.99 × 4, 0.56, 0.14, 0.07 and minority 0.08, 0.05, 0.04, 0.03 × 2, 0.02, 0.01. These 5f orbitals are found without spin–orbit coupling, which would mix them, so the real states are combinations of them.", "The electrons with a U may settle in several states, and this is the lowest that a search found in this cell. The orbitals with a U have less symmetry than the starting structure, and the atoms were free to follow. An order of f orbitals can distort a crystal far more here than it really does.", "The band gap is indirect, from the zone-boundary point k = (0, 0, 0.5) to the zone-boundary point k = (0.5, 0, 0). Both edges of the gap belong to the majority spin. The least direct gap within one spin lies at the zone-boundary point k = (0.5, 0, 0). Here k is in the reciprocal axes of the conventional cell.", "Spin–orbit coupling changes the gap by at most a third, and on average narrows the direct gaps by under a third of the least one, so the bands are taken not to be inverted by it."]}, "run_times": {"relaxation_and_ground_state": ["The learned potential PET-OMat, first guess at the structure, which DFT may not use (11 atoms): 10 s on 4 vCPUs (AMD EPYC).", "r²SCAN+U single point, 6 runs (11 atoms, spin-polarised): from 52 s (3×3×3 k-mesh, light settings) to 5.2 min (36 k-points) on 4 vCPUs (Intel Xeon), summing to 18 min.", "r²SCAN+U single point, 19 runs (spin-polarised, light settings): from 69 s (22 atoms, 48 k-points) to 45 min (44 atoms, 24 k-points) on 16 vCPUs, summing to 4.2 h.", "r²SCAN+U single point (44 atoms, 96 k-points, spin-polarised): 2.3 h on 32 vCPUs (Intel Xeon).", "r²SCAN+U search for the lowest filling of the orbitals, 3 runs (11 atoms, spin-polarised, light settings): from 82 s (8 k-points) to 7.4 min (9 k-points) on 4 vCPUs (Intel Xeon), summing to 13 min.", "r²SCAN+U relaxation, with its SCF unconverged, 8 runs (spin-polarised): from 3.6 min (44 atoms, 16 k-points) to 36 min (11 atoms, 147 k-points, 11 steps) on 16 vCPUs, summing to 2.0 h.", "r²SCAN+U relaxation, 2 runs (11 atoms, spin-polarised): 5.0 min (140 k-points, 8 steps) and 65 min (147 k-points, 31 steps) on 16 vCPUs (AMD EPYC).", "r²SCAN+U relaxation, 7 runs (spin-polarised): from 10 min (11 atoms, 384 k-points, 2 steps) to 2.4 h (44 atoms, 16 k-points, 13 steps) on 32 vCPUs, summing to 5.6 h.", "r²SCAN+U single point, with its SCF unconverged (44 atoms, 96 k-points, spin-polarised): 46 min on 32 vCPUs (Intel Xeon).", "r²SCAN+U single point with band energies, 3 runs (11 atoms, spin-polarised): from 2.5 min (96 k-points, bands at 20 k-points) to 5.4 min (384 k-points, bands at 70 k-points) on 16 vCPUs, summing to 11 min.", "r²SCAN+U+SOC single point with band energies, 2 runs (11 atoms, 96 k-points): 30 min (bands at 20 k-points) and 36 min (with a search for the band edges over many further k-points) on 32 vCPUs (Intel Xeon).", "Together these used 437 vCPU-hours."]}}